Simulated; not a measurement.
{"formula": "C10H24CoN2O16S2", "space_group": "P-1", "property": "magnetic ground state among collinear orders", "method": {"name": "r²SCAN+U+rVV10 (U = 2.3 eV on Co)", "program": "dft", "known_error": "On oxides and halides with a U in our tests, it told rightly whether a magnet has a net moment or is an antiferromagnet in 158 of 184, missed measured ordered moments by 0.3 μB on average, and gave an order to 10 of 11 that really have none. Its competing phases and elements may have used any of our builds. Put on one zero, their energies agreed within 0.13 meV per atom in nine of ten, but about one magnetic run in fifty ended in another state."}, "notes": ["The moments are spins alone, and a site's is that within a sphere whose radius is about 0.4 of its atom's shortest bond.", "In our tests on oxides, the gap in r²SCAN with a U missed measured ones by 0.5 eV on average, and was about as often too wide as too narrow."], "caution": "Some of these results are doubtful; see the notes after them.", "values": {"magnetic_order": "ferromagnetic", "kind_of_order_is_decided_in_this_method": false, "net_moment_μB_per_formula_unit": 3.0, "magnetisation_T": 0.073, "site_moments_μB": {"Co": 2.62}}, "structure": {"cell": {"a": 7.545, "b": 8.234, "c": 8.51, "alpha": 90.92, "beta": 108.77, "gamma": 105.33}, "sites": [["N", "2i", 0.467, 0.3576, 0.7333], ["H", "2i", 0.014, 0.322, 0.4827], ["H", "2i", 0.0013, 0.7158, 0.2389], ["H", "2i", 0.0622, 0.4534, 0.3622], ["H", "2i", 0.0618, 0.8056, 0.7804], ["H", "2i", 0.1599, 0.5559, 0.9076], ["H", "2i", 0.2014, 0.7462, 0.3863], ["H", "2i", 0.1412, 0.0612, 0.463], ["H", "2i", 0.2663, 0.9287, 0.885], ["H", "2i", 0.2963, 0.9866, 0.5733], ["H", "2i", 0.3559, 0.522, 0.5766], ["H", "2i", 0.3627, 0.2504, 0.6588], ["H", "2i", 0.4088, 0.7968, 0.1036], ["Co", "1a", 0, 0, 0], ["C", "2i", 0.2611, 0.3626, 0.0516], ["C", "2i", 0.2648, 0.5322, 0.0192], ["C", "2i", 0.4, 0.6665, 0.1258], ["C", "2i", 0.402, 0.346, 0.206], ["C", "2i", 0.4662, 0.5141, 0.6922], ["O", "2i", 0.0646, 0.3388, 0.3896], ["O", "2i", 0.0687, 0.6728, 0.3425], ["O", "2i", 0.1367, 0.8759, 0.8886], ["O", "2i", 0.142, 0.236, 0.9484], ["O", "2i", 0.2097, 0.0537, 0.5792], ["O", "2i", 0.2211, 0.0411, 0.2411], ["O", "2i", 0.4497, 0.8301, 0.5655], ["O", "2i", 0.503, 0.9211, 0.8553], ["S", "2i", 0.4211, 0.1445, 0.2612]], "relaxed_in": "r²SCAN+U+rVV10 (U = 2.3 eV on Co)", "starting_structure": "a measured one from the Crystallography Open Database"}, "ground_state": {"method": "r²SCAN+U+rVV10", "program": "dft", "energy_above_hull_meV_per_atom": 120}, "notes_on_the_results": {"notes": ["Its volume ends 7% smaller than in the measured structure from which it began. The calculation leaves out thermal and zero-point expansion.", "The magnetic order is undecided, since the lowest states are too close to rank with confidence. One of them has opposed spins and no net moment, and the values are for another. The spins lie 7.5 Å or more apart and hardly couple, so they would be paramagnetic at all but the lowest temperatures.", "This is the lowest state found from nine collinear starts. With the full k-points, and relaxed only where that promised a gain, the best other state, in which the share of Co–Co pairs that are opposed is none at 7.54 Å, all at 8.23 Å and all at 8.51 Å, lies within 0.1 meV per Co of it.", "The electrons with a U may settle in several states, and this is the lowest that a search found in this cell."]}}